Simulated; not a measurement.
{"formula": "K3Re2OBr10", "space_group": "I422", "property": "orbital make-up of the electronic states", "method": {"name": "r²SCAN+rVV10, with Löwdin's projections of the states", "program": "our DFT code", "known_error": "In our tests on 61 crystals, our DFT code and VASP agreed within 0.05 eV on a centre and 1 point on a share nine times in ten, but another choice of orbitals often changes a share by 10 to 60% of itself, and typically moves a centre by 0.1 eV, or by 0.3 for an early metal's d and 0.7 for a metal's p."}, "notes": ["Our DFT code projects the states on free atoms' orbitals, made orthogonal by Löwdin's method, and our own script averages over energy, so counts and shares are approximate.", "A shell's centre is the mean energy of the middle 80% of its filled states, over all its element's atoms, and its marks are the means around their 10% and 90% points. Its count includes its share of the bonds, so a formally empty shell has one too.", "What a shell has below the lowest energy that is counted, as in the 2s bands of N, O and F, is left out, so its count can be short.", "Energies are from the valence-band top, and states are counted down to −12 eV, or −17 for K 3p. A shell may have gaps between its marks, so its centre is a mean and needn't be a level. Weight in a distant band can pull a mark far out, and the centre too.", "The shares of the highest filled and the lowest empty state are means over any states that are degenerate with them. Those within 0.3 eV can differ, since a flatter band nearby can outweigh that state.", "The rest of the states lies in shells that aren't named, such as most elements' outer s, or in no orbital, as between the atoms. Most metals' empty p shells aren't projected on, so their neighbours' counts and shares take in part of that weight.", "These states are calculated without spin–orbit coupling, which would split Br 4p and Re 5d.", "The remaining notes are on the crystal's structure and ground state.", "Without a U, the gap in r²SCAN+rVV10 of a compound with moments on an open d shell can be several times too narrow.", "The magnetic orders were compared without spin–orbit coupling, which is strong on Re, and can change which is lowest.", "r²SCAN+rVV10 can choose the wrong magnetic order, or give one to a crystal that really has none."], "caution": "The crystal's structure or ground state is in some doubt; see the notes after the results.", "structure": {"cell": {"a": 7.127, "c": 18.44}, "sites": [["K", "2a", 0, 0, 0], ["K", "4d", 0, 0.5, 0.25], ["Re", "4e", 0, 0, 0.4015], ["O", "2b", 0, 0, 0.5], ["Br", "4e", 0, 0, 0.2621], ["Br", "16k", 0.1822, 0.3005, 0.396]], "relaxed_in": "r²SCAN+rVV10", "starting_structure": "a calculated one, made by putting other elements into a structure from the Materials Project or the Crystallography Open Database and relaxing it with the learned potential PET-OMat"}, "values": {"filled_shells": {"K 3p": {"electrons_per_atom": 6.0, "centre_eV": -13.19, "lower_mark_eV": -13.3, "upper_mark_eV": -13.1}, "Re 5d": {"electrons_per_atom": 5.0, "centre_eV": -3.47, "lower_mark_eV": -6.7, "upper_mark_eV": -0.4}, "O 2p": {"electrons_per_atom": 4.6, "centre_eV": -6.66, "lower_mark_eV": -8.6, "upper_mark_eV": -3.2}, "Br 4p": {"electrons_per_atom": 5.4, "centre_eV": -2.65, "lower_mark_eV": -4.6, "upper_mark_eV": -1.3}}, "shares_within_0.3_eV_of_the_valence_band_top_percent": {"Re 5d": 64, "Br 4p": 32, "O 2p": 2, "the rest": 2}, "shares_within_0.3_eV_of_the_conduction_band_bottom_percent": {"Re 5d": 72, "Br 4p": 26, "the rest": 2}, "shares_of_the_highest_filled_state_percent": {"Re 5d": 64, "Br 4p": 32, "O 2p": 2, "the rest": 2}, "shares_of_the_lowest_empty_state_percent": {"Re 5d": 72, "Br 4p": 26, "the rest": 2}}, "ground_state": {"method": "r²SCAN+rVV10", "program": "our DFT code", "energy_above_hull_meV_per_atom": 42, "magnetic_order": "antiferromagnetic", "kind_of_order_is_decided_in_this_method": false}, "notes_on_the_results": {"notes": ["The highest energy at which K 3p holds most of the states is −13.11 eV, and the next band begins 4.45 eV above that.", "The remaining notes are on the crystal's structure and ground state.", "The crystal's relaxation began in space group I4/mmm with 16 atoms in the primitive cell, and didn't keep that symmetry.", "The magnetic order is undecided, since the states that were compared may fill their orbitals differently.", "Against the structure on which the magnetic orders were first compared, the lowest one's relaxation strains the crystal by up to 4.0% and shifts atoms by up to 0.63 Å."]}, "run_times": {"this_property": ["Our DFT code, r²SCAN+rVV10 single point with density of states (32 atoms, 48 k-points, 294-point k-mesh for the density of states, spin-polarised): 19 min on 16 vCPUs (Intel Xeon)."]}}